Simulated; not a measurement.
{"formula": "Zr3TaC4", "space_group": "Pm-3m", "property": "electric field gradients and quadrupole couplings", "method": {"name": "r²SCAN", "program": "dft", "known_error": "In our tests on 74 crystals, 83 quadrupole couplings of various elements lay typically 10% from the measured ones, and within 25% four times in five, though small ones can be far off."}, "notes": ["The gradients are for atoms at rest. Vzz is the tensor's principal value of largest size. A coupling is the size of eQVzz/h, for the isotope's tabulated quadrupole moment Q (Stone, IAEA, INDC(NDS)-0833, 2021). A site's number counts its element's sites in the structure's order.", "Spin–orbit coupling is left out, which can move the gradients at and beside Ta. In our tests it moved some heavy elements' by next to nothing, and Bi's in Bi₂Se₃ by over half."], "caution": "The crystal's structure or ground state is in some doubt; see the notes after the results.", "structure": {"cell": {"a": 4.64}, "sites": [["Zr", "3c", 0, 0.5, 0.5], ["Ta", "1a", 0, 0, 0], ["C", "1b", 0.5, 0.5, 0.5], ["C", "3d", 0.5, 0, 0]], "relaxed_in": "r²SCAN", "starting_structure": "a calculated one, made by putting other elements into a structure from the Materials Project or the Crystallography Open Database and relaxing it with the learned potential PET-OMat"}, "values": {"sites": {"Zr": {"Vzz_1e21_V_per_m2": -2.02, "asymmetry": 0.0, "Vzz_axis": "along ⟨100⟩ (towards a neighbouring C)", "isotope": "91Zr", "quadrupole_coupling_size_MHz": 8.58, "highest_NQR_line_MHz": 2.57}, "Ta": {"Vzz_1e21_V_per_m2": 0.0}, "C1": {"Vzz_1e21_V_per_m2": 0.0}, "C2": {"Vzz_1e21_V_per_m2": 0.33, "asymmetry": 0.0}}}, "ground_state": {"method": "r²SCAN", "program": "dft", "energy_above_hull_meV_per_atom": 26, "magnetic_order": "none"}, "notes_on_the_results": {"notes": ["Among the atoms of Zr, Vzz lies along 3 different directions.", "At C2, a coarser mesh of k-points may change the gradient by up to a quarter, or by 0.04 × 10²¹ V/m² where it is small.", "The remaining notes are on the crystal's structure and ground state.", "Another structure of this formula, one from Alexandria in space group Cmmm, lies 25 meV per atom below the crystal."]}, "run_times": {"this_property": ["r²SCAN single point with electric field gradients, 2 runs (8 atoms): 6 s (2,048 k-points) and 13 s (4,000 k-points) on 4 vCPUs (AMD EPYC)."]}}